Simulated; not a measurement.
{"formula": "C15H11CuN11", "space_group": "P-1", "property": "relaxed structure and formation energy", "method": {"name": "r²SCAN+rVV10", "program": "dft", "known_error": "On molecular and organic crystals with hydrogen in our tests, none with a Hubbard U, it put 14 formation energies 0.1 eV per atom below their measured enthalpies, and made volumes 5% too small, on average. Its competing phases and elements may have used any of our builds. Put on one zero, their energies agreed within 0.13 meV per atom in nine of ten, but about one magnetic run in fifty ended in another state."}, "notes": ["The hull is built from a list of measured and predicted phases of these elements, in the same method. Most of those were relaxed by a learned potential and then loosely by DFT, which in a few left the potential's cell as it was.", "In our tests the cohesive energies of 22 transition metals missed by 0.4 eV per atom on average, and a compound carries its elements' errors in proportion.", "The formation energy leaves out zero-point energy, which matters with so much hydrogen.", "The cohesive energy is relative to free atoms, and not to free molecules.", "An organic compound can lie far above the hull and still keep, since its bonds change only over high barriers.", "The groups are judged by their atoms' distances, and leave out bonds to metals.", "A label such as C1 counts that element's sites, in the structure's order.", "The formation energy is relative to fcc Cu, graphite, N₂ molecules and H₂ molecules.", "Our list of phases has no other structure of this formula, so none was compared.", "r²SCAN makes azides too stable beside N₂. In our tests without dispersion, 11 metal azides all came out below their measured formation enthalpies (Gray and Waddington, 1956, Proc. R. Soc. Lond. A 235, 106), by 0.5 to 1.1 eV for each N₃ group. So an azide can seem stable though the real one would release energy by giving off N₂.", "Without a U, the gap in r²SCAN+rVV10 of a compound with moments on an open d shell can be several times too narrow.", "r²SCAN+rVV10 can choose the wrong magnetic order, or give one to a crystal that really has none."], "caution": "Some of these results are doubtful; see the notes after them.", "values": {"formation_energy_eV_per_atom": 0.127, "energy_above_hull_meV_per_atom": 294, "cohesive_energy_eV_per_atom": 5.09, "band_gap_eV": 1.54, "gap_is_direct": false, "least_direct_gap_eV": 1.55, "density_g_per_cm3": 1.74, "volume_Å3_per_atom": 10.29, "magnetic_order": "ferromagnetic", "kind_of_order_is_decided_in_this_method": false, "net_moment_μB_per_formula_unit": 1.0, "covalent_groups_of_non_metals_per_formula_unit": {"C10H8N2": 1, "C5H3N6": 1, "N3": 1}, "dimensions_of_bonding": 0, "is_polar": false, "nearest_neighbours_Å": {"C–H": 1.08, "N–N": 1.16, "C–N": 1.33, "Cu–N": 1.98}, "neighbours": {"Cu": "7 N (5 at 1.98 to 2.24 and 2 at 2.72 to 2.77 Å) [2 more N at 3.05 to 3.14 Å]", "C1, C3, C6, C10, C12 and C14": "1 H at 1.08 Å and 2 C at 1.38 to 1.39 Å (C–C–C 119 to 120°)", "C2, C4 and C11": "1 N at 1.34 to 1.35 Å and 2 C at 1.39 to 1.47 Å", "C5, C7, C8, C13 and C15": "1 H at 1.08 to 1.09 Å, 1 N at 1.33 to 1.34 Å and 1 C at 1.38 to 1.40 Å (N–C–C 121 to 122°)", "C9": "2 N at 1.33 and 1.34 Å and 1 C at 1.45 Å", "N1 and N6": "2 C at 1.33 to 1.35 Å (119 to 120° apart) and 1 Cu at 2.00 to 2.02 Å", "N2": "1 N at 1.16 Å", "N3": "2 N at 1.16 and 1.20 Å (178° apart)", "N4": "1 N at 1.33 Å, 1 C at 1.34 Å (N–N–C 105°) and 1 Cu at 2.02 Å", "N5": "2 N at 1.31 and 1.33 Å (109° apart) and 1 Cu at 2.24 Å", "N7": "1 N at 1.20 Å and 1 Cu at 1.98 Å (N–N–Cu 120°)", "N8": "2 C at 1.33 and 1.34 Å (117° apart) and 1 Cu at 2.72 Å", "N9": "2 N at 1.31 and 1.33 Å (110° apart)", "N10": "1 N at 1.33 Å and 1 C at 1.33 Å (N–N–C 105°)", "N11": "2 C at 1.33 Å (117° apart)", "H1, H2, H3, H4, H5, H6, H7, H8, H9, H10 and H11": "1 C at 1.08 to 1.09 Å"}, "shortest_distances_of_other_pairs_Å": {"Cu–C": 2.85}, "lowest_mixture_of_other_formulas": [{"formula": "C3H6N6", "space_group": "P2_1/c", "share_of_atoms": 0.724, "formation_energy_eV_per_atom": -0.23}, {"formula": "C", "share_of_atoms": 0.25}, {"formula": "Cu", "share_of_atoms": 0.026}], "energy_above_that_mixture_meV_per_atom": 294}, "structure": {"cell": {"a": 8.086, "b": 10.216, "c": 11.188, "alpha": 109.49, "beta": 99.9, "gamma": 108.95}, "sites": [["Cu", "2i", -0.0045, 0.3942, 0.1252], ["C", "2i", 0.0438, 0.0557, 0.2408], ["C", "2i", 0.0473, 0.1545, 0.1795], ["C", "2i", 0.0859, 0.9746, 0.6944], ["C", "2i", 0.1779, 0.1956, 0.1082], ["C", "2i", 0.1983, 0.81, 0.7568], ["C", "2i", 0.2102, 0.9073, 0.6939], ["C", "2i", 0.2593, 0.498, 0.4834], ["C", "2i", 0.2773, 0.3476, -0.0023], ["C", "2i", 0.2947, 0.7081, 0.2808], ["C", "2i", 0.2992, 0.1278, 0.0799], ["C", "2i", 0.3382, 0.6694, 0.3926], ["C", "2i", 0.3998, 0.2843, 0.9653], ["C", "2i", 0.4111, 0.596, 0.5968], ["C", "2i", 0.4122, 0.1742, 0.0086], ["C", "2i", 0.491, 0.7671, 0.5064], ["N", "2i", 0.0721, 0.779, 0.8178], ["N", "2i", 0.0952, 0.2876, 0.6475], ["N", "2i", 0.137, 0.4092, 0.7276], ["N", "2i", 0.1664, 0.6083, 0.1629], ["N", "2i", 0.1648, 0.6872, 0.0893], ["N", "2i", 0.1708, 0.305, 0.0688], ["N", "2i", 0.1869, 0.5358, 0.8109], ["N", "2i", 0.2231, 0.5346, 0.3816], ["N", "2i", 0.2876, 0.8283, 0.1596], ["N", "2i", 0.3717, 0.8449, 0.2804], ["N", "2i", 0.4735, 0.2697, 0.3917], ["H", "2i", 0.091, 0.0519, 0.647], ["H", "2i", 0.1421, 0.0047, 0.2382], ["H", "2i", 0.1665, 0.3886, 0.475], ["H", "2i", 0.2897, 0.7529, 0.7592], ["H", "2i", 0.2619, 0.4342, 0.9669], ["H", "2i", 0.3172, 0.932, 0.6481], ["H", "2i", 0.3036, 0.04, 0.1126], ["H", "2i", 0.4398, 0.5663, 0.6804], ["H", "2i", 0.4164, 0.1235, 0.4849], ["H", "2i", 0.4831, 0.3203, 0.9067], ["H", "2i", 0.5089, 0.1248, 0.9849]], "relaxed_in": "r²SCAN+rVV10", "before_relaxation": {"source": "a measured one from the Crystallography Open Database", "space_group": "P-1", "cell": {"a": 8.189, "b": 10.252, "c": 11.38, "alpha": 107.63, "beta": 102.06, "gamma": 108.19}, "sites": [["Cu", "2i", 0.0029, 0.3977, 0.1325], ["C", "2i", 0.0549, 0.0516, 0.2391], ["C", "2i", 0.0553, 0.153, 0.1807], ["C", "2i", 0.0718, 0.9832, 0.6999], ["C", "2i", 0.1808, 0.1949, 0.1098], ["C", "2i", 0.1837, 0.814, 0.756], ["C", "2i", 0.1948, 0.9158, 0.6975], ["C", "2i", 0.2686, 0.4979, 0.4791], ["C", "2i", 0.2753, 0.3506, 0.0035], ["C", "2i", 0.2952, 0.7063, 0.2756], ["C", "2i", 0.2976, 0.1272, 0.0789], ["C", "2i", 0.3375, 0.6694, 0.3902], ["C", "2i", 0.3925, 0.2887, 0.9699], ["C", "2i", 0.4035, 0.5997, 0.5964], ["C", "2i", 0.4063, 0.1762, 0.0106], ["C", "2i", 0.4728, 0.7708, 0.5076], ["N", "2i", 0.0628, 0.7809, 0.8154], ["N", "2i", 0.0945, 0.2978, 0.647], ["N", "2i", 0.1322, 0.4141, 0.7259], ["N", "2i", 0.1679, 0.608, 0.1614], ["N", "2i", 0.1678, 0.684, 0.0839], ["N", "2i", 0.1729, 0.3079, 0.073], ["N", "2i", 0.1772, 0.5353, 0.8068], ["N", "2i", 0.2331, 0.5307, 0.3744], ["N", "2i", 0.289, 0.821, 0.1493], ["N", "2i", 0.3733, 0.8393, 0.2721], ["N", "2i", 0.4934, 0.2629, 0.3882], ["H", "2i", 0.0747, 0.0511, 0.6608], ["H", "2i", 0.1388, 0.008, 0.2371], ["H", "2i", 0.2002, 0.4032, 0.4731], ["H", "2i", 0.2643, 0.7671, 0.7535], ["H", "2i", 0.2663, 0.4261, 0.9768], ["H", "2i", 0.2823, 0.9382, 0.6579], ["H", "2i", 0.3023, 0.0498, 0.1041], ["H", "2i", 0.4228, 0.5714, 0.6667], ["H", "2i", 0.4578, 0.1347, 0.4861], ["H", "2i", 0.4615, 0.3207, 0.9209], ["H", "2i", 0.4884, 0.1345, 0.9917]]}}, "measured": ["Measured at an unlisted temperature: a = 8.189 Å, b = 10.252 Å, c = 11.380 Å, α = 107.63°, β = 102.06° and γ = 108.19° (Acta Crystallographica E, 2007; COD 2215671). The relaxed volume is 4.0% smaller. In the measured cell, the relaxed fractional coordinates put every atom but H within 0.21 Å of its measured place, and every H within 0.35 Å. A measured place of H is often rough, above all where it was found with X-rays, which hardly see H and put it too near the atom that it is bonded to."], "notes_on_the_results": {"notes": ["DFT reaches this structure both by itself and after a learned potential has taken the relaxation's first steps. No distortion of lower symmetry was looked for, except any that an order of spins or orbitals brings, so the crystal may be unstable against one.", "The lowest orders that were compared lie within 1 meV per magnetic atom of each other, so in this method the crystal would order only below about 10 K, if at all, unless other pairs of spins couple more strongly.", "The strongest bonds, judged by their lengths, form separate Cu₂C₃₀N₂₂H₂₂ groups, and the shortest contact between those is N–H at 2.36 Å. Between atoms other than H it is C–N at 3.14 Å.", "The magnetic order is undecided, since the lowest states are too close to rank with confidence.", "The band gap runs from the top of the valence bands at Γ in the majority spin to the bottom of the conduction bands at a point near k = (0.3, −0.44, 0.26) in the other. The least direct gap within one spin lies at the zone-boundary point k = (0.5, −0.5, 0.5). Here k is in the reciprocal axes of the conventional cell."]}, "run_times": {"relaxation_and_ground_state": ["The learned potential PET-MAD, first guess at the structure, which DFT may not use (76 atoms): 74 s on 4 vCPUs (AMD EPYC).", "r²SCAN+rVV10 single point, 24 runs: from 8 s (76 atoms, 12 k-points, spin-polarised, light settings) to 49 s (152 atoms, 6 k-points, spin-polarised, light settings) on 16 vCPUs, summing to 11 min.", "r²SCAN+rVV10 relaxation, 5 runs (76 atoms, spin-polarised): from 26 s (12 k-points, 2 steps) to 3.9 min (60 k-points, 2 steps) on 16 vCPUs, summing to 8.2 min.", "r²SCAN+rVV10 single point with band energies, 2 runs (76 atoms, 60 k-points, spin-polarised): 2.4 min (bands at 62 k-points) and 2.8 min (bands at 70 k-points) on 16 vCPUs (Intel Xeon).", "Together these used 6.6 vCPU-hours."]}}